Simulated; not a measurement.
{"formula": "Ba2PdZn4Si3", "space_group": "P-4m2", "property": "electric field gradients and quadrupole couplings", "method": {"name": "r²SCAN", "program": "our DFT code", "known_error": "In our tests on 74 crystals, 83 quadrupole couplings of various elements lay typically 10% from the measured ones, and within 25% four times in five, though small ones can be far off."}, "notes": ["The gradients are for atoms at rest. Vzz is the tensor's principal value of largest size. A coupling is the size of eQVzz/h, for the isotope's tabulated quadrupole moment Q (Stone, IAEA, INDC(NDS)-0833, 2021). A site's number counts its element's sites in the structure's order.", "The gradient at Pd is what is left of large parts that cancel. In our repeats of gradients over 0.3 × 10²¹ V/m² that passed our other checks, our DFT code's and VASP's sizes differed by over a quarter at 3 of 36 sites of Pd and 12 of 55 of Pt."], "caution": "Some of these results are doubtful; see the notes after them.", "structure": {"cell": {"a": 4.446, "c": 10.377}, "sites": [["Ba", "2g", 0, 0.5, 0.2498], ["Pd", "1a", 0, 0, 0], ["Zn", "1c", 0.5, 0.5, 0.5], ["Zn", "1d", 0, 0, 0.5], ["Zn", "2g", 0, 0.5, 0.8776], ["Si", "1b", 0.5, 0.5, 0], ["Si", "2g", 0, 0.5, 0.6295]], "relaxed_in": "r²SCAN", "starting_structure": "a calculated one from the Alexandria database"}, "values": {"sites": {"Ba": {"Vzz_1e21_V_per_m2": -3.2, "asymmetry": 0.56, "isotope": "137Ba", "quadrupole_coupling_size_MHz": 18.3, "highest_NQR_line_MHz": 9.59}, "Pd": {"Vzz_1e21_V_per_m2": 11.4, "asymmetry": 0.0, "isotope": "105Pd", "quadrupole_coupling_size_MHz": 182, "highest_NQR_line_MHz": 54.7}, "Zn1": {"Vzz_1e21_V_per_m2": -2.38, "asymmetry": 0.0, "Vzz_axis": "along c", "isotope": "67Zn", "quadrupole_coupling_size_MHz": 7.03, "highest_NQR_line_MHz": 2.11}, "Zn2": {"Vzz_1e21_V_per_m2": -1.75, "asymmetry": 0.0, "Vzz_axis": "along c", "isotope": "67Zn", "quadrupole_coupling_size_MHz": 5.17, "highest_NQR_line_MHz": 1.55}, "Zn3": {"Vzz_1e21_V_per_m2": 3.22, "asymmetry": 0.35, "Vzz_axis": "at right angles to c", "isotope": "67Zn", "quadrupole_coupling_size_MHz": 9.49, "highest_NQR_line_MHz": 2.78}, "Si1": {"Vzz_1e21_V_per_m2": -4.75, "asymmetry": 0.0}, "Si2": {"Vzz_1e21_V_per_m2": 0.75, "asymmetry": 0.72}}}, "ground_state": {"method": "r²SCAN", "program": "our DFT code", "energy_above_hull_meV_per_atom": 76, "magnetic_order": "none"}, "notes_on_the_results": {"notes": ["At Ba, Pd, Si1 and Si2, a coarser mesh of k-points may change the gradient by up to a quarter, or by 0.04 × 10²¹ V/m² where it is small."]}, "run_times": {"this_property": ["Our DFT code, r²SCAN single point with electric field gradients, 2 runs (10 atoms): 16 s (968 k-points) and 26 s (1,960 k-points) on 16 vCPUs (AMD EPYC)."]}}